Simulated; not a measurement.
{"formula": "Eu3GaO6", "space_group": "Cmc2_1", "property": "spontaneous polarisation and its reversal", "method": {"name": "r²SCAN, with a search for a non-polar structure from which the Berry phase could be followed, at 0 K", "program": "The DFT code, with our own scripts for that search", "known_error": "The error of these figures isn't known, since our tests against measurement counted no such run."}, "notes": ["Those differ slightly, which adds to the error of any difference between the runs, and can by itself fail a check.", "Of six far references that were found, DFT was given only the two that a learned potential, PET-OMat, chose after relaxing each itself. No value here is the potential's.", "References were sought only in the crystal's primitive cell. An antipolar order that needs a larger cell wasn't tried, and could lie far lower, even below the crystal.", "The remaining notes are on the crystal's structure and ground state.", "r²SCAN puts Eu's filled 4f levels too high, which narrows the gap of a compound of divalent Eu or closes it, and its volume can be 5% too small. It also binds trivalent Eu too weakly, by about 0.6 eV for each Eu atom beyond its usual error, in our test against measurement.", "Beside the open 4f shell of trivalent Ce, Eu or Yb, the gap in r²SCAN usually opens at the 4f levels, and was 4 to 8 times too narrow in our tests on five oxides.", "r²SCAN can choose the wrong magnetic order, or give one to a crystal that really has none."], "caution": "Some of these results are doubtful; see the notes after them.", "values": {"spontaneous_polarisation_μC_per_cm2": null, "switching_barrier_upper_bound_meV_per_atom": null, "polar_well_depth_upper_bound_meV_per_atom": null, "ideal_switching_field_upper_bound_MV_per_cm": null}, "structure": {"cell": {"a": 9.028, "b": 11.371, "c": 5.489}, "sites": [["Eu", "4a", 0, 0.1053, 0], ["Eu", "8b", 0.1928, 0.3939, 0.0399], ["Ga", "4a", 0, 0.308, 0.5778], ["O", "4a", 0, 0.2859, 0.247], ["O", "4a", 0, 0.4581, 0.7134], ["O", "8b", 0.1542, 0.237, 0.7517], ["O", "8b", 0.1597, 0.0156, 0.2725]], "relaxed_in": "r²SCAN", "starting_structure": "a measured one from the Crystallography Open Database"}, "ground_state": {"method": "r²SCAN", "program": "dft", "energy_above_hull_meV_per_atom": 0, "magnetic_order": "ferromagnetic"}, "notes_on_the_results": {"notes": ["No firm polarisation or barrier is given. The reference is a non-polar structure halfway to the reversed crystal, but it came out with no gap, or one under 0.15 eV, which in a magnet may be a failing of the calculation. Followed across the little gap that is left, its path gives a polarisation of 28.3 μC/cm² along +c and a barrier of 212 meV per atom, which are too unsure to be given as values. Each atom is taken straight to a nearby place of its kind in the reversed copy, so routes on which a group turns far, and most on which layers slide, aren't tried.", "Relaxed with its symmetry held, the reference has space group C2/c, and came out 212 meV per atom above the crystal.", "With its own axes and origin, it has a = 9.223 Å, b = 11.044 Å, c = 5.57 Å and beta = 92.37°, with Eu at 4e (0, 0.6125, 0.25), Eu at 8f (0.2217, 0.1167, 0.7198), Ga at 4e (0, 0.1366, 0.25), O at 4a (0, 0, 0), O at 4c (0.25, 0.25, 0), O at 8f (0.093, 0.2413, 0.462) and O at 8f (0.1481, 0.4993, 0.0229).", "Another reference, in space group P2_1/m, lies 227 meV per atom above the crystal. It gives no polarisation, since it came out with no gap, or one under 0.15 eV, which in a magnet may be a failing of the calculation.", "Another reference, in space group C2/c, lies 269 meV per atom above the crystal. It gives no firm polarisation, since it came out with no gap, or one under 0.15 eV, which in a magnet may be a failing of the calculation. Followed across the little gap that is left, its path gives a polarisation of 18.5 μC/cm² along −c and a barrier of at most 302 meV per atom, which are too unsure to be given as values.", "The lowest reference did relax, but we give no depth for the polar well where a calculation on its route failed or is in doubt.", "The search went on to far references, which take a large shear, or a shift of over 1.2 Å for some atom or 0.56 Å as a root mean square. Their paths' values are printed only for comparison, since a real crystal may well not switch by so long a route.", "A far one, in space group P2_1/c, lies 164 meV per atom above the crystal. Its unrelaxed path's barrier is 411 meV per atom, and it carries 65.3 μC/cm².", "The remaining notes are on the crystal's structure and ground state.", "Its Eu has a moment of about 6 μB, which marks it as trivalent, or nearly so. The real trivalent ion has no moment in its ground state, since its orbital moment, which is left out here, cancels its spin. r²SCAN also puts its one empty majority-spin 4f level at or just above the Fermi level, which closes any real gap or makes it far too narrow."]}, "run_times": {"this_property": ["r²SCAN relaxation, 8 runs (20 atoms, spin-polarised): from 19 s (72 k-points, 2 steps) to 53 s (150 k-points, 7 steps) on 16 vCPUs (AMD EPYC), summing to 5.1 min.", "r²SCAN single point, 4 runs (20 atoms, spin-polarised): from 26 s (144 k-points) to 51 s (360 k-points) on 16 vCPUs (AMD EPYC), summing to 2.5 min.", "r²SCAN single point with band energies, 6 runs (20 atoms, spin-polarised): from 21 s (150 k-points, bands at 21 k-points) to 96 s (360 k-points, bands at 224 k-points) on 16 vCPUs (AMD EPYC), summing to 5.5 min.", "r²SCAN single point with Berry-phase polarisation, 32 runs (20 atoms, 80 k-points, spin-polarised): 1.9 to 6.5 min each on 16 vCPUs, summing to 1.9 h.", "r²SCAN single point with Berry-phase polarisation (20 atoms, 80 k-points, spin-polarised): 6.9 min on 4 vCPUs (AMD EPYC).", "r²SCAN single point with Berry-phase polarisation, with its SCF unconverged, 6 runs (20 atoms, 80 k-points, spin-polarised): 3.4 to 4.3 min each on 16 vCPUs (AMD EPYC), summing to 23 min.", "The learned potential PET-OMat, screening of polarisation-switching paths (20 atoms, 6 paths): 39 s on 4 vCPUs (AMD EPYC).", "r²SCAN relaxation (20 atoms, 144 k-points, spin-polarised, 9 steps): 3.5 min on 16 vCPUs (AMD EPYC).", "r²SCAN single point (20 atoms, 320 k-points, spin-polarised): 2.2 min on 16 vCPUs (AMD EPYC).", "Together these used 43 vCPU-hours."]}}